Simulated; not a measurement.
{"formula": "Ce2PuS6", "space_group": "Immm", "property": "relaxed structure and formation energy", "method": {"name": "r²SCAN", "program": "dft", "known_error": "On compounds of Pa to Cm in our tests, with or without rVV10, it missed over 50 measured formation enthalpies by 0.07 to 0.08 eV per atom and 147 volumes by 2.2% on average."}, "notes": ["A learned potential took the relaxation's first steps, and DFT finished it. No distortion of lower symmetry was looked for, except any that an order of spins or orbitals brings, so the crystal may be unstable against one.", "The values with spin–orbit coupling rest on a further run, with no atom moved and the spins started along c. All the others leave it out. With Pa to Cm we haven't tested the coupling's effect on the formation energy against measurement, and it can differ much between functionals and between programs.", "The hull is built from a list of measured and predicted phases of these elements, in the same method. Most of those were relaxed by a learned potential and then loosely by DFT, which in a few left the potential's cell as it was.", "In our tests the cohesive energies of Th to Cm missed by up to 1 eV per atom.", "The density takes Pu's mass number as 244.", "A label such as S1 counts that element's sites, in the structure's order.", "Our list of phases has no other structure of this formula, so none was compared.", "r²SCAN leaves the 4f electron of trivalent Ce at the Fermi level, which can make an insulator a metal. A partly filled 4f shell has several states in r²SCAN, and a calculation can end in one that is up to 0.1 eV per atom above the lowest.", "A partly filled 5f shell has several states in r²SCAN, and a calculation can end in one that is up to 0.1 eV per atom above the lowest, with another gap and another ranking of the magnetic orders.", "The moments on plutonium are the spins alone, without the orbital moment, which opposes the spin and is usually as large or larger. The real moments on plutonium, and their order, may be quite different, or they may vanish. With five 5f electrons plutonium's real moment is about 1 μB at most, and with six it is zero, so a larger spin here doesn't mean a larger real moment.", "Plutonium has no stable isotope, so this crystal is radioactive.", "r²SCAN can choose the wrong magnetic order, or give one to a crystal that really has none."], "caution": "Some of these results are doubtful; see the notes after them.", "structure": {"cell": {"a": 4.631, "b": 6.582, "c": 13.717}, "sites": [["Ce", "4i", 0, 0, 0.3334], ["Pu", "2a", 0, 0, 0], ["S", "4h", 0, 0.2555, 0.5], ["S", "8l", 0, 0.2511, 0.1646]], "relaxed_in": "r²SCAN", "before_relaxation": {"source": "a calculated one from the Alexandria database", "space_group": "Immm", "cell": {"a": 4.596, "b": 6.535, "c": 13.885}, "sites": [["Ce", "4i", 0, 0, 0.3335], ["Pu", "2a", 0, 0, 0], ["S", "4h", 0, 0.2546, 0.5], ["S", "8l", 0, 0.2469, 0.1646]]}}, "values": {"formation_energy_eV_per_atom": -1.954, "energy_above_hull_meV_per_atom": 41, "cohesive_energy_eV_per_atom": 5.17, "band_gap_eV": 0.57, "gap_is_direct": false, "least_direct_gap_eV": 0.64, "density_g_per_cm3": 5.69, "volume_Å3_per_atom": 23.23, "magnetic_order": "antiferromagnetic", "kind_of_order_is_decided_in_this_method": true, "net_moment_μB_per_formula_unit": 0.0, "formation_energy_with_spin_orbit_eV_per_atom": -1.961, "band_gap_with_spin_orbit_eV": 0.66, "dimensions_of_bonding": 3, "is_polar": false, "nearest_neighbours_Å": {"Pu–S": 2.8, "Ce–S": 2.84}, "neighbours": {"Ce": "8 S at 2.84 Å [CeS₈ cube]", "Pu": "8 S (4 at 2.80 and 4 at 2.82 Å) [PuS₈ cube]", "S1": "2 Pu at 2.82 Å and 2 Ce at 2.84 Å", "S2": "1 Pu at 2.80 Å and 3 Ce at 2.84 Å"}, "lowest_mixture_of_other_formulas": [{"formula": "Ce2PuS5", "space_group": "Pnma", "share_of_atoms": 0.667, "formation_energy_eV_per_atom": -2.238, "structure_is_by_analogy": true}, {"formula": "CeS3", "space_group": "P2_1/m", "share_of_atoms": 0.222, "formation_energy_eV_per_atom": -1.567, "structure_is_by_analogy": true}, {"formula": "PuS3", "space_group": "P2_1/m", "share_of_atoms": 0.111, "formation_energy_eV_per_atom": -1.395, "structure_is_by_analogy": true}], "energy_above_that_mixture_meV_per_atom": 41}, "notes_on_the_results": {"notes": ["Through its 8 S, Ce shares edges with 7 Ce and 5 Pu. Through its 8 S, Pu shares edges with 10 Ce and 2 Pu.", "The formation energy is relative to fcc Ce, distorted δ-Pu (not its usual form, antiferromagnetic in r²SCAN, unlike the real metal) and orthorhombic S₈.", "Its gap is called direct or indirect in the zone of the magnetic cell, which is twice as large as the crystal's primitive cell and folds its bands. r²SCAN puts the filled 5f levels of plutonium too high and the empty ones too low, so the real gap may be much wider than r²SCAN's.", "Spin–orbit coupling changes the gap by at most a third, and on average narrows the direct gaps by under a third of the least one, so the bands are taken not to be inverted by it.", "A run with spin–orbit coupling can settle in several states, so it was started both afresh and from the saved density of a run without the coupling. The start from the density gives the values with the coupling, since it ended 53 meV per Pu atom below the fresh start, which had a gap of 0.44 eV. These starts can't rule out a still lower state. Each run that read the density was on the DFT code, and its time includes a repeat of the run that saved it.", "Its Ce comes out tetravalent, with no moment, which is doubtful in a compound without N, O, F or Cl: in our tests Ce was trivalent in all 30 such compounds that had a gap and a measured structure, though most of their formulas ask for that. So the real crystal, if it exists, may have moments on Ce, and then a narrower gap or none, whatever the method's usual error."]}, "run_times": {"relaxation_and_ground_state": ["The learned potential PET-OMat, first guess at the structure, which DFT may not use (9 atoms): 9 s on 4 vCPUs (AMD EPYC).", "r²SCAN single point, 6 runs (9 atoms, spin-polarised): from 55 s (144 k-points, light settings) to 3.0 min (48 k-points) on 4 vCPUs (Intel Xeon), summing to 11 min.", "r²SCAN single point, 6 runs (spin-polarised): from 17 s (18 atoms, 64 k-points, light settings) to 7.7 min (18 atoms, 128 k-points) on 16 vCPUs, summing to 13 min.", "r²SCAN relaxation (9 atoms, 120 k-points, spin-polarised, 7 steps): 70 s on 16 vCPUs (Intel Xeon).", "r²SCAN single point with band energies, 3 runs (18 atoms, spin-polarised): from 2.5 min (128 k-points, bands at 102 k-points) to 2.8 min (128 k-points, bands at 27 k-points) on 16 vCPUs (Intel Xeon), summing to 7.8 min.", "r²SCAN+SOC single point with band energies, 4 runs (18 atoms, 36 k-points): from 5.3 min (bands at 11 k-points) to 80 min (with a search for the band edges over many further k-points) on 16 vCPUs (Intel Xeon), summing to 2.6 h.", "Together these used 48 vCPU-hours."]}}